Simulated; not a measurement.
{"formula": "In2ZrF11", "space_group": "Ibam", "property": "orbital make-up of the electronic states", "method": {"name": "r²SCAN, with Löwdin's projections of the states", "program": "our DFT code", "known_error": "In our tests on 61 crystals, our DFT code and VASP agreed within 0.05 eV on a centre and 1 point on a share nine times in ten, but another choice of orbitals often changes a share by 10 to 60% of itself, and typically moves a centre by 0.1 eV, or by 0.3 for an early metal's d and 0.7 for a metal's p."}, "notes": ["Our DFT code projects the states on free atoms' orbitals, made orthogonal by Löwdin's method, and our own script averages over energy, so counts and shares are approximate.", "A shell's centre is the mean energy of the middle 80% of its filled states, over all its element's atoms, and its marks are the means around their 10% and 90% points. Its count includes its share of the bonds, so a formally empty shell has one too.", "What a shell has below the lowest energy that is counted, as in the 2s bands of N, O and F, is left out, so its count can be short.", "Energies are from the valence-band top, and states are counted down to −12 eV, or −17 for In 5s. A shell may have gaps between its marks, so its centre is a mean and needn't be a level. Weight in a distant band can pull a mark far out, and the centre too.", "The shares of the highest filled and the lowest empty state are means over any states that are degenerate with them. Those within 0.3 eV can differ, since a flatter band nearby can outweigh that state.", "The rest of the states lies in shells that aren't named, such as most elements' outer s, or in no orbital, as between the atoms. Most metals' empty p shells aren't projected on, so their neighbours' counts and shares take in part of that weight.", "These states are calculated without spin–orbit coupling, which would split In 5p.", "The remaining notes are on the crystal's structure and ground state.", "Where the moments lie on non-metals, the gap in r²SCAN can be far narrower than a hybrid functional's.", "r²SCAN can choose the wrong magnetic order, or give one to a crystal that really has none."], "caution": "The crystal's structure or ground state is in some doubt; see the notes after the results.", "values": {"filled_shells": {"In 5s": {"electrons_per_atom": 0.4, "centre_eV": -4.79, "lower_mark_eV": -5.7, "upper_mark_eV": -3.3}, "In 5p": {"electrons_per_atom": 0.5, "centre_eV": -3.0, "lower_mark_eV": -4.1, "upper_mark_eV": -1.4}, "Zr 4d": {"electrons_per_atom": 1.4, "centre_eV": -2.93, "lower_mark_eV": -4.1, "upper_mark_eV": -1.9}, "F 2p": {"electrons_per_atom": 5.5, "centre_eV": -1.72, "lower_mark_eV": -3.9, "upper_mark_eV": -0.4}}, "shares_within_0.3_eV_of_the_valence_band_top_percent": {"F 2p": 99}, "shares_within_0.3_eV_of_the_conduction_band_bottom_percent": {"F 2p": 97, "In 5p": 1, "In 5s": 1, "the rest": 2}, "shares_of_the_highest_filled_state_percent": {"F 2p": 100}, "shares_of_the_lowest_empty_state_percent": {"F 2p": 96, "In 5p": 1, "In 5s": 1, "the rest": 2}, "other_spins_edge_below_the_valence_band_top_eV": 0.04, "other_spins_edge_above_the_conduction_band_bottom_eV": 4.39, "top_and_bottom_have_opposite_spins": false}, "structure": {"cell": {"a": 7.8, "b": 9.807, "c": 10.315}, "sites": [["In", "8j", 0.1659, 0.3049, 0], ["Zr", "4a", 0, 0, 0.25], ["F", "4d", 0.5, 0, 0], ["F", "8j", 0.1066, 0.6899, 0], ["F", "16k", 0.0978, 0.1665, 0.1453], ["F", "16k", 0.2089, 0.0734, 0.364]], "relaxed_in": "r²SCAN", "starting_structure": "a calculated one from the Alexandria database"}, "ground_state": {"method": "r²SCAN", "program": "our DFT code", "energy_above_hull_meV_per_atom": 81, "magnetic_order": "ferromagnetic", "kind_of_order_is_decided_in_this_method": false}, "notes_on_the_results": {"notes": ["The remaining notes are on the crystal's structure and ground state.", "The magnetic order is undecided, since the lowest states are too close to rank with confidence."]}, "run_times": {"this_property": ["Our DFT code, r²SCAN single point with density of states (28 atoms, 4×4×4 k-mesh, 9×9×9 k-mesh for the density of states, spin-polarised): 91 s on 16 vCPUs (AMD EPYC)."]}}